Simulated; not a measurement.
{"formula": "TiPO4", "space_group": "Pnma", "property": "band gap", "method": {"name": "HSE06, without phonons or spin–orbit coupling", "program": "dft", "known_error": "In our tests on seven magnetic oxides of Ti or V, HSE06's gap was 0.9 to 2.2 eV wider than the measured one."}, "notes": ["The least direct gap is taken within one spin.", "HSE06's band edges were sought on its k-mesh, at points where the ground state's bands lie at or near their edges, and where its own levels pointed to a narrower gap. So a place that symmetry doesn't fix is usually taken from those bands, and is only rough.", "Excitations within a partly filled d shell can absorb light far below this gap.", "Coordinates of k are in the reciprocal axes of the conventional cell.", "The remaining notes are on the crystal's structure and ground state.", "r²SCAN+U can choose the wrong magnetic order, or give one to a crystal that really has none.", "A U can give moments to a compound with one d electron that really has none, as it does the metal SrVO₃, and VO₂, whose ions really pair."], "caution": "The crystal's structure or ground state is in some doubt; see the notes after the results.", "values": {"band_gap_eV": 3.05, "gap_type": "indirect", "valence_top_at": "zone-boundary point k = (0, 0.5, 0.5)", "conduction_bottom_at": "Γ", "least_direct_gap_eV": 3.15, "least_direct_gap_at": "near k = (0, 0.4, 0)", "sizes_of_the_largest_moments_within_atomic_spheres_μB": {"Ti": 0.7}}, "structure": {"cell": {"a": 9.823, "b": 5.907, "c": 4.958}, "sites": [["Ti", "4c", 0.2334, 0.25, 0.0473], ["P", "4c", 0.4085, 0.25, 0.6159], ["O", "4c", 0.0618, 0.25, 0.8454], ["O", "4c", 0.3754, 0.25, 0.3161], ["O", "8d", 0.1604, 0.5463, 0.2626]], "relaxed_in": "r²SCAN+U (U = 1.4 eV on Ti)", "starting_structure": "a calculated one from the Materials Project"}, "ground_state": {"method": "r²SCAN+U", "program": "dft", "energy_above_hull_meV_per_atom": 35, "band_gap_eV": 1.94, "magnetic_order": "ferromagnetic", "kind_of_order_is_decided_in_this_method": false}, "notes_on_the_results": {"notes": ["Both edges belong to the majority spin.", "The remaining notes are on the crystal's structure and ground state.", "The crystal lies 35 meV per atom above another structure of this formula, a measured one (COD 8103856) in space group Cmcm.", "The magnetic order is undecided, since the lowest states are too close to rank with confidence.", "The gap depends on the order: in r²SCAN+U and on the same k-points, another state, with opposed spins and no net moment, has a gap that is 0.17 eV wider."]}, "run_times": {"this_property": ["HSE06 single point with band energies (24 atoms, 32 k-points, bands at 1 k-point, spin-polarised): 86 s on 16 vCPUs (Intel Xeon)."]}}